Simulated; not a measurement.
{"formula": "Rb3GaSe3", "space_group": "C2/m", "property": "relaxed structure and formation energy", "method": {"name": "r²SCAN+rVV10", "program": "dft"}, "notes": ["A learned potential took the relaxation's first steps, and DFT finished it. No distortion of lower symmetry was looked for, except any that an order of spins or orbitals brings, so the crystal may be unstable against one.", "The hull is built from a list of measured and predicted phases of these elements, in the same method. Most of those were relaxed by a learned potential and then loosely by DFT, which in a few left the potential's cell as it was.", "A label such as Rb1 counts that element's sites, in the structure's order.", "The formation energy is relative to bcc Rb, α-Ga and trigonal Se.", "The gap in r²SCAN+rVV10 is typically 20 to 30% too narrow, by our tests."], "structure": {"cell": {"a": 9.13, "b": 13.526, "c": 8.048, "beta": 102.56}, "sites": [["Rb", "4g", 0, 0.1756, 0], ["Rb", "4h", 0, 0.2483, 0.5], ["Rb", "4i", 0.3911, 0, 0.1495], ["Ga", "4i", 0.1666, 0, 0.6519], ["Se", "4i", 0.1033, 0, 0.3354], ["Se", "8j", 0.2088, 0.3552, 0.2236]], "relaxed_in": "r²SCAN+rVV10", "before_relaxation": {"source": "a calculated one, made by putting other elements into a structure from the Materials Project or the Crystallography Open Database and relaxing it with the learned potential PET-OMat", "space_group": "C2/m", "cell": {"a": 9.209, "b": 14.001, "c": 8.309, "beta": 103.15}, "sites": [["Rb", "4g", 0, 0.1789, 0], ["Rb", "4h", 0, 0.2465, 0.5], ["Rb", "4i", 0.3899, 0, 0.1472], ["Ga", "4i", 0.1664, 0, 0.6508], ["Se", "4i", 0.1044, 0, 0.3383], ["Se", "8j", 0.2082, 0.3581, 0.2244]]}}, "values": {"formation_energy_eV_per_atom": -1.263, "energy_above_hull_meV_per_atom": 7, "cohesive_energy_eV_per_atom": 3.21, "band_gap_eV": 2.52, "gap_is_direct": false, "least_direct_gap_eV": 2.57, "density_g_per_cm3": 3.86, "volume_Å3_per_atom": 34.65, "magnetic_order": "none", "dimensions_of_bonding": 3, "is_polar": false, "nearest_neighbours_Å": {"Ga–Se": 2.37, "Rb–Se": 3.29}, "neighbours": {"Rb1": "6 Se (2 at 3.36, 2 at 3.54 and 2 at 3.56 Å)", "Rb2": "6 Se (2 at 3.38, 2 at 3.54 and 2 at 3.80 Å) and 2 Ga at 3.78 Å", "Rb3": "5 Se (1 at 3.29, 2 at 3.44 and 2 at 3.53 Å) and 1 Rb at 3.44 Å", "Ga": "4 Se (2 at 2.37 and 2 at 2.49 Å) [GaSe₄ tetrahedron, angles 92 to 115°]", "Se1": "2 Ga at 2.49 Å (88° apart) and 5 Rb (1 at 3.29, 2 at 3.56 and 2 at 3.80 Å)", "Se2": "1 Ga at 2.37 Å and 6 Rb at 3.36 to 3.54 Å"}, "shortest_distances_of_other_pairs_Å": {"Ga–Ga": 3.46}, "lowest_mixture_of_other_formulas": [{"formula": "Rb5GaSe4", "space_group": "Pbca", "share_of_atoms": 0.714, "formation_energy_eV_per_atom": -1.289, "structure_is_by_analogy": true}, {"formula": "RbGaSe2", "space_group": "C2/c", "share_of_atoms": 0.286, "formation_energy_eV_per_atom": -1.147, "structure_is_from": "Alexandria"}], "energy_above_that_mixture_meV_per_atom": -15}, "notes_on_the_results": {"notes": ["Through its 4 Se, Ga shares an edge with 1 Ga. That count leaves out Rb.", "The crystal lies 7 meV per atom above another structure of this formula, one built by analogy with a form of K₃GaSe₃, in space group P2_1/c. That structure has a formation energy of −1.270 eV per atom and 33.3 Å³ per atom, and is listed with 28 atoms in its primitive cell. On its own mesh of k-points, that structure's gap is 2.7 eV in r²SCAN+rVV10.", "No moments survive from a start with parallel spins.", "The band gap is indirect, from the zone-boundary point k = (0, 1, 0) to Γ. The least direct gap lies at Γ. Here k is in the reciprocal axes of the conventional cell."], "on_the_method": {"known_error": "On compounds with a large volume per atom in our tests, it missed measured formation enthalpies by 0.06 eV per atom and volumes by 1.7% on average. Its competing phases and elements may have used any of our builds. Put on one zero, their energies agreed within 0.13 meV per atom in nine of ten, but about one magnetic run in fifty ended in another state."}}, "run_times": {"relaxation_and_ground_state": ["The learned potential PET-MAD, first guess at the structure, which DFT may not use (14 atoms): 13 s on 4 vCPUs (Intel Xeon).", "r²SCAN+rVV10 single point, 2 runs (14 atoms): 18 s (3×3×3 k-mesh, spin-polarised) and 42 s (96 k-points) on 4 vCPUs.", "r²SCAN+rVV10 relaxation (14 atoms, 3×3×3 k-mesh, 6 steps): 30 s on 4 vCPUs (Intel Xeon 6975P-C).", "r²SCAN+rVV10 single point with band energies (14 atoms, 3×3×3 k-mesh, bands at 75 k-points): 17 s on 16 vCPUs (AMD EPYC).", "r²SCAN+rVV10 single point with band energies (14 atoms, 3×3×3 k-mesh, bands at 30 k-points): 26 s on 4 vCPUs (Intel Xeon 6975P-C).", "Together these used 13 vCPU-minutes."]}}